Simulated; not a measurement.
{"formula": "GaAsO4", "space_group": "P3_121", "property": "the elastic constants, and the bulk, shear and Young's moduli", "method": {"name": "small strains, starting from the crystal as relaxed in PBE+D3", "program": "our DFT code", "run_in": "PBE+D3", "as_run": ["Our DFT code strained the relaxed crystal, in PBE+D3."], "by_quantity": ["bulk modulus: PBE+D3, Hill's mean"], "in_general": "The cell is strained slightly along each independent direction, its atoms are relaxed, and the elastic constants are read from the stresses, in the ground state's own method and magnetic order. The moduli are Hill's means for a dense polycrystal at 0 K. They say how a perfect crystal gives at first, and nothing of when it yields or breaks. Our DFT code, VASP or ABINIT gives the forces and stresses, and our own scripts fit the constants to them. Outside our DFT code they also relax the atoms, and they correct VASP's stress for its cutoff."}, "notes": ["Our DFT code strained the relaxed crystal, in PBE+D3."], "structure": {"cell": {"a": 5.003, "c": 11.533}, "sites": [["Ga", "3a", 0.4499, 0, "1/3"], ["As", "3b", 0.4478, 0, "5/6"], ["O", "6c", 0.0729, 0.6796, 0.2849], ["O", "6c", 0.0942, 0.701, 0.7964]], "relaxed_in": "PBE+D3", "starting_structure": "a measured one from the Crystallography Open Database"}, "values": {"bulk_modulus_in_GPa": 37, "shear_modulus_in_GPa": 22, "Young's_modulus_in_GPa": 55}, "notes_on_the_results": {"notes": ["Elastic constants in GPa (atoms relaxed under strains of about 1%, x along a and y in the plane of a and b): C₁₁ = 53.7, C₁₂ = 22.1, C₁₃ = 24.6, C₃₃ = 95.4, C₄₄ = 26.9, C₁₄ = −2.2.", "A polycrystal, by Hill's mean: bulk modulus 37.1 GPa, shear modulus 21.7 GPa, Young's modulus 54.5 GPa, Poisson's ratio 0.25."]}, "run_times": {"this_calculation": ["Our DFT code, PBE+D3 relaxation in a fixed cell for the elastic constants, 4 runs (18 atoms, 72 k-points, 6 steps): 11 to 27 s each on 16 vCPUs (AMD EPYC), summing to 71 s.", "Our DFT code, PBE+D3 relaxation in a fixed cell for the elastic constants (18 atoms, 72 k-points, 3 steps): 21 s on 4 vCPUs (Intel Xeon).", "Together these used 20 vCPU-minutes."]}}